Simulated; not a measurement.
{"material": "amorphous Ge₃₆In₅Se₅₉", "family": "infrared chalcogenide glasses", "design": {"base": "Se", "second": "In", "second_percent": 5, "third": "Ge", "third_percent": 36, "fourth": null, "fourth_percent": 0}, "nominal_atomic_percent": {"Ge": 36.0, "In": 5.0, "Se": 59.0}, "method": "One cell of this glass, which learned potentials quenched from the melt and DFT then relaxed. One cell's values scatter about the glass's. The melts were cooled under a load, which was chosen to bring six trial glasses near their measured densities. So fast a quench leaves more disorder than a real glass has, and the composition may really crystallise or unmix. VASP then calculated the cells in r²SCAN+rVV10 at one k-point, without spin. A cell counts as relaxed if no force is over 0.15 eV/Å. A learned potential proposes how the ions follow a strain or a field, and directions in which it slides are pinned. That can leave one cell's modulus a fifth too high. The moduli are Voigt's averages, an upper bound. Neighbours are counted within 0.4 Å of the sum of their covalent radii but not across four-membered rings, and their means are over the atoms. The mean bond length averages each kind of bond's median. The formation energy is from the elements' crystals and molecules, whose runs had their own cutoff and k-meshes, with no correction. The electrons' responses are plain r²SCAN's. The spectrum is of independent electrons on a finer mesh, with the empty bands raised by HSE06's shift. Tauc's line is fitted where α is 100,000 to 400,000 per cm. The index is at 1550 nm, from that spectrum alone. The index leaves out the defects' absorption, below the Tauc gap or under 0.25 eV in r²SCAN. A nearly gapless cell's index can be a fifth from the others'.", "check_against_measurements": {"summary": "Against measurements on chalcogenide films and glasses, this method's mean error, and its root-mean-square error in a change, were: density 3% low and 4% (32 cases, and 1 with no value); Young's modulus 14% low and 20% (32 cases); index 7% high and 11% (18 cases); dielectric constant κ 4% high and 24% (8 cases, and 2 with no value); Tauc gap 22% low and 29% (27 cases). Over amorphous materials of all sorts, they were 1% high and 2% for 50 bond lengths, and 1% high and 13% for 53 coordination numbers. Between like materials the Tauc gap did no better than predicting no change. There were too few cases to judge dielectric constant κ. No formation energy or thermal conductivity was compared.", "properties": {"density": {"bar": "met", "least_change_taken_as_resolved": "10%"}, "Young's modulus": {"bar": "missed, with an error in a change of 20%, against a bar of 13% and 44% for predicting no change", "least_change_taken_as_resolved": "22%"}, "refractive index": {"bar": "missed, with an error in a change of 11%, against a bar of 3.5% and 22% for predicting no change", "least_change_taken_as_resolved": "13%"}, "mean bond length": {"bar": "missed, with an error in a change of 2.7% among films, against a bar of 2% and 22% for predicting no change", "least_change_taken_as_resolved": "4%"}, "mean coordination number": {"bar": "missed, with an error in a change of 13% (15% among films), against a bar of 10% and 69% for predicting no change", "least_change_taken_as_resolved": "17%"}}, "failed": {"Tauc gap, between like materials": "an error in a change of 29%, against a bar of 9% and 24% for predicting no change"}}, "atoms_in_the_cell": {"Ge": 36, "In": 6, "Se": 59}, "density_g_per_cm3": 4.719, "youngs_modulus_gpa": 25.933, "mean_coordination": 2.97, "mean_bond_length_angstrom": 2.493, "formation_energy_ev_per_atom": -0.237, "bulk_modulus_gpa": 20.007, "shear_modulus_gpa": 10.099, "failures": [], "structure_from_the_learned_potential": {"cubic_cell_side_angstrom": 14.117, "positions_angstrom": {"Ge": [[3.278, 11.003, 0.558], [9.84, 8.385, 2.236], [5.493, 0.726, 7.565], [8.286, 0.576, 0.426], [9.095, 11.349, 1.065], [8.548, 7.864, 6.598], [1.24, 2.801, 11.126], [12.41, 1.308, 10.913], [4.172, 5.261, 11.734], [3.111, 4.242, 2.425], [4.947, 6.772, 4.458], [10.187, 5.401, 11.611], [2.881, 0.197, 13.019], [12.669, 10.564, 2.554], [0.733, 0.647, 3.331], [7.085, 7.32, 11.306], [0.233, 9.883, 12.441], [7.121, 7.996, 4.586], [0.63, 7.42, 11.568], [12.311, 7.134, 14.096], [2.573, 7.527, 0.545], [4.377, 1.996, 14.098], [11.652, 2.764, 5.306], [6.461, 4.326, 6.551], [13.826, 3.757, 3.367], [4.564, 9.91, 3.095], [11.162, 11.963, 13.634], [1.233, 6.158, 9.387], [2.766, 13.051, 6.032], [7.213, 3.863, 12.837], [12.664, 4.132, 8.608], [13.588, 12.279, 12.772], [3.716, 11.922, 8.142], [1.225, 9.989, 7.928], [8.655, 1.609, 6.338], [13.2, 12.229, 5.48]], "In": [[9.315, 13.867, 11.51], [7.007, 11.543, 7.484], [5.851, 1.984, 2.4], [11.907, 9.428, 6.767], [4.346, 8.841, 9.858], [11.755, 12.003, 9.385]], "Se": [[5.64, 13.129, 9.316], [5.401, 2.628, 11.945], [12.052, 9.145, 12.866], [4.339, 5.341, 6.237], [12.138, 7.603, 2.315], [7.442, 3.194, 4.708], [0.786, 13.732, 0.026], [10.741, 3.621, 7.354], [2.708, 0.832, 10.74], [10.188, 10.529, 3.303], [7.101, 13.752, 12.76], [11.111, 11.964, 6.694], [6.336, 9.543, 11.45], [13.791, 9.987, 4.836], [13.756, 13.241, 10.572], [2.743, 4.277, 9.706], [10.308, 1.007, 4.592], [3.977, 12.16, 12.786], [8.915, 9.062, 0.204], [2.772, 3.801, 0.109], [2.512, 7.74, 8.149], [4.864, 9.205, 0.801], [3.299, 1.163, 6.966], [7.378, 13.965, 2.469], [12.765, 13.154, 3.359], [8.413, 6.689, 3.088], [6.852, 13.706, 5.877], [0.279, 6.085, 13.654], [1.306, 5.513, 3.317], [13.914, 2.127, 9.021], [14.079, 2.301, 5.31], [4.932, 9.956, 7.361], [13.954, 5.722, 7.483], [13.901, 2.193, 1.652], [8.75, 9.721, 8.154], [10.744, 7.41, 5.842], [1.192, 9.717, 0.659], [0.479, 13.245, 7.038], [9.376, 7.4, 10.638], [3.211, 8.409, 4.319], [8.051, 5.756, 7.661], [6.314, 2.791, 8.427], [10.567, 5.519, 13.951], [6.761, 6.149, 13.399], [5.577, 6.256, 9.823], [8.072, 3.016, 0.799], [8.819, 3.53, 11.136], [10.083, 11.341, 11.419], [11.693, 4.632, 3.835], [3.418, 11.968, 2.729], [10.614, 0.418, 13.845], [10.508, 0.538, 9.4], [6.767, 10.258, 3.934], [5.068, 5.624, 2.369], [12.373, 4.9, 10.861], [3.564, 2.327, 3.685], [2.459, 10.948, 9.953], [3.009, 7.689, 12.154], [13.121, 9.525, 9.082]]}}, "structure_relaxed_by_dft": {"cubic_cell_side_angstrom": 14.098, "positions_angstrom": {"Ge": [[3.277, 10.937, 0.535], [9.803, 8.25, 2.283], [5.521, 0.74, 7.64], [8.22, 0.658, 0.552], [9.118, 11.312, 1.285], [8.198, 7.875, 7.105], [1.317, 2.876, 11.076], [12.407, 1.333, 10.906], [4.236, 5.264, 11.543], [2.978, 4.234, 2.349], [4.963, 6.694, 4.427], [10.215, 5.399, 11.541], [2.924, 0.182, 13.015], [12.588, 10.393, 2.507], [0.628, 0.664, 2.9], [7.13, 7.335, 11.232], [0.264, 9.955, 12.305], [7.179, 7.851, 4.753], [0.506, 7.39, 11.373], [12.368, 7.104, 14.046], [2.571, 7.454, 0.381], [4.37, 1.991, 14.095], [11.63, 2.701, 5.305], [6.312, 4.223, 6.509], [13.693, 3.827, 3.363], [4.583, 9.831, 3.078], [11.229, 12.15, 14.012], [1.283, 6.096, 9.27], [2.955, 13.028, 5.905], [7.23, 3.878, 12.869], [12.719, 4.099, 8.515], [13.559, 12.306, 12.921], [3.855, 11.881, 8.054], [1.14, 10.017, 7.813], [8.6, 1.608, 6.117], [13.259, 12.195, 5.283]], "In": [[9.356, 13.886, 11.705], [7.278, 11.701, 7.886], [5.686, 1.935, 2.5], [11.572, 9.637, 6.856], [4.375, 8.827, 9.771], [11.485, 11.989, 9.489]], "Se": [[5.557, 13.183, 9.433], [5.437, 2.62, 11.959], [12.067, 9.101, 12.863], [4.215, 5.259, 6.194], [12.132, 7.488, 2.311], [7.155, 3.055, 4.581], [0.861, 13.864, 0.091], [10.797, 3.207, 7.496], [2.691, 0.828, 10.75], [10.144, 10.357, 3.439], [7.074, 13.787, 12.86], [11.257, 12.24, 6.573], [6.334, 9.531, 11.444], [13.662, 9.883, 4.818], [13.614, 13.215, 10.655], [2.86, 4.225, 9.549], [10.236, 1.076, 4.35], [3.91, 12.096, 12.706], [8.969, 9.088, 0.267], [2.702, 3.766, 0.018], [2.519, 7.769, 8.047], [4.889, 9.184, 0.756], [3.375, 1.156, 6.915], [7.245, 13.881, 2.487], [12.71, 13.057, 3.143], [8.385, 6.568, 3.075], [6.927, 13.643, 6.028], [0.32, 6.016, 13.542], [1.218, 5.559, 3.247], [13.982, 2.107, 9.026], [14.025, 2.238, 5.187], [5.298, 9.998, 7.402], [14.027, 5.614, 7.315], [13.586, 2.4, 1.536], [9.307, 10.473, 8.772], [10.433, 7.535, 6.111], [1.197, 9.678, 0.57], [0.646, 13.195, 6.807], [9.422, 7.393, 10.556], [3.195, 8.313, 4.261], [8.251, 5.388, 7.049], [6.387, 2.763, 8.44], [10.616, 5.49, 13.879], [6.798, 6.186, 13.336], [5.692, 6.3, 9.649], [7.98, 3.08, 0.914], [8.836, 3.502, 11.169], [10.155, 11.405, 11.914], [11.644, 4.741, 4.082], [3.392, 11.898, 2.712], [10.575, 0.568, 14.039], [10.412, 0.482, 9.476], [6.746, 10.122, 3.925], [5.0, 5.491, 2.326], [12.406, 4.896, 10.772], [3.253, 2.256, 3.566], [2.476, 10.967, 9.796], [2.967, 7.644, 11.962], [13.045, 9.636, 9.071]]}}, "run_times": ["melt and quench on a learned NEP in LAMMPS, and an anneal on PET-MAD-S 1.6, 6 runs (99 to 101 atoms): 1,056 to 1,252 s each on 4 vCPUs (AMD EPYC).", "r²SCAN+rVV10 relaxation in VASP, 6 runs (99 to 101 atoms): 247 to 1,606 s each on 16 vCPUs (AMD EPYC, Intel Xeon).", "r²SCAN response to a field in VASP, 4 runs (99 to 101 atoms): 1,816 to 3,282 s each on 16 vCPUs (AMD EPYC).", "r²SCAN+rVV10 force constants in VASP, 4 runs (99 to 101 atoms): 345 to 1,244 s each on 16 vCPUs (AMD EPYC, Intel Xeon).", "r²SCAN+rVV10 elastic constants in VASP, 6 runs (99 to 101 atoms): 639 to 1,189 s each on 16 vCPUs (AMD EPYC, Intel Xeon).", "HSE06 levels in VASP, 4 runs (99 to 101 atoms): 152 to 202 s each on 16 vCPUs (AMD EPYC, Intel Xeon).", "r²SCAN optical spectrum in VASP, 4 runs (99 to 101 atoms): 572 to 738 s each on 16 vCPUs (AMD EPYC)."]}